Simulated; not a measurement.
{"formula": "Ag6ClF7", "space_group": "R3", "property": "electric field gradients and quadrupole couplings", "method": {"name": "r²SCAN", "program": "dft", "known_error": "In our tests on 74 crystals, 83 quadrupole couplings of various elements lay typically 10% from the measured ones, and within 25% four times in five, though small ones can be far off."}, "notes": ["The gradients are for atoms at rest. Vzz is the tensor's principal value of largest size. A coupling is the size of eQVzz/h, for the isotope's tabulated quadrupole moment Q (Stone, IAEA, INDC(NDS)-0833, 2021). A site's number counts its element's sites in the structure's order.", "The remaining notes are on the crystal's structure and ground state.", "r²SCAN puts Cu's and Ag's filled d levels too high, so such a compound's gap is typically 1 to 2 eV too narrow, and can close."], "caution": "The crystal's structure or ground state is in some doubt; see the notes after the results.", "structure": {"cell": {"a": 6.919, "c": 15.675}, "sites": [["Ag", "9b", 0.0039, 0.3151, 0], ["Ag", "9b", 0.0238, 0.6865, 0.1512], ["Cl", "3a", 0, 0, 0.4019], ["F", "3a", 0, 0, 0.0493], ["F", "9b", 0.029, 0.384, 0.5101], ["F", "9b", 0.0813, 0.6792, 0.3061]], "relaxed_in": "r²SCAN", "starting_structure": "a calculated one from the Alexandria database"}, "values": {"sites": {"Ag1": {"Vzz_1e21_V_per_m2": -5.48, "asymmetry": 0.54}, "Ag2": {"Vzz_1e21_V_per_m2": -3.44, "asymmetry": 0.43}, "Cl": {"Vzz_1e21_V_per_m2": -6.0, "asymmetry": 0.0, "Vzz_axis": "along c", "isotope": "35Cl", "quadrupole_coupling_size_MHz": 11.9, "highest_NQR_line_MHz": 5.93}, "F1": {"Vzz_1e21_V_per_m2": -5.79, "asymmetry": 0.0}, "F2": {"Vzz_1e21_V_per_m2": 4.41, "asymmetry": 0.12}, "F3": {"Vzz_1e21_V_per_m2": 11.2, "asymmetry": 0.37}}}, "ground_state": {"method": "r²SCAN", "program": "dft", "energy_above_hull_meV_per_atom": 40, "magnetic_order": "none"}, "notes_on_the_results": {"notes": ["By Löwdin's projections, Cl's p orbital along the axis of Vzz holds 1.85 electrons, and the two across it 1.77 each on average. These counts move charge from anions to cations, so they compare only between sites with like neighbours, and to about 0.03 electron. In our tests an imbalance of under 0.2 electron followed the gradient poorly.", "The remaining notes are on the crystal's structure and ground state.", "Started from a learned potential's guess instead, DFT relaxes the crystal into another form, with space group R3 and 16.21 Å³ per atom, which is 9 meV per atom lower, and which the energy above the hull doesn't count."]}, "run_times": {"this_property": ["r²SCAN single point with electric field gradients (14 atoms, 6×6×6 k-mesh): 42 s on 4 vCPUs (Intel Xeon).", "r²SCAN single point (14 atoms, 6×6×6 k-mesh): 53 s on 4 vCPUs (Intel Xeon).", "Together these used 6.3 vCPU-minutes."]}}